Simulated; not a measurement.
{"formula": "RbK2RhCl6", "space_group": "Pmmn", "property": "electric field gradients and quadrupole couplings", "method": {"name": "r²SCAN+rVV10", "program": "dft", "known_error": "In our tests on 74 crystals, 83 quadrupole couplings of various elements lay typically 10% from the measured ones, and within 25% four times in five, though small ones can be far off."}, "notes": ["The gradients are for atoms at rest. Vzz is the tensor's principal value of largest size. A coupling is the size of eQVzz/h, for the isotope's tabulated quadrupole moment Q (Stone, IAEA, INDC(NDS)-0833, 2021). A site's number counts its element's sites in the structure's order.", "The remaining notes are on the crystal's structure and ground state.", "In our tests on compounds of Rh, Ir, Pd, Pt or Au with oxygen or a halogen, the gap in r²SCAN+rVV10 was typically 30 to 50% narrower than HSE06's, which may itself be too wide."], "caution": "Some of these results are doubtful; see the notes after them.", "values": {"sites": {"Rb": {"Vzz_1e21_V_per_m2": 2.36, "asymmetry": 0.89, "isotope": "87Rb", "quadrupole_coupling_size_MHz": 7.62, "highest_NQR_line_MHz": 4.29}, "K": {"Vzz_1e21_V_per_m2": 1.1, "asymmetry": 0.73, "isotope": "39K", "quadrupole_coupling_size_MHz": 1.61, "highest_NQR_line_MHz": 0.874}, "Rh": {"Vzz_1e21_V_per_m2": 0.49, "asymmetry": 0.64}, "Cl1": {"Vzz_1e21_V_per_m2": 17.9, "asymmetry": 0.1, "Vzz_axis": "along b (towards a neighbouring Rh)", "isotope": "35Cl", "quadrupole_coupling_size_MHz": 35.3, "highest_NQR_line_MHz": 17.7}, "Cl2": {"Vzz_1e21_V_per_m2": 18.8, "asymmetry": 0.03, "Vzz_axis": "towards a neighbouring Rh", "isotope": "35Cl", "quadrupole_coupling_size_MHz": 37.2, "highest_NQR_line_MHz": 18.6}, "Cl3": {"Vzz_1e21_V_per_m2": 17.8, "asymmetry": 0.01, "Vzz_axis": "towards a neighbouring Rh", "isotope": "35Cl", "quadrupole_coupling_size_MHz": 35.1, "highest_NQR_line_MHz": 17.6}}}, "structure": {"origin_choice": 2, "cell": {"a": 6.871, "b": 10.473, "c": 8.598}, "sites": [["Rb", "2a", 0.25, 0.25, 0.1723], ["K", "4e", 0.25, 0.0465, 0.6663], ["Rh", "2b", 0.25, 0.75, 0.3197], ["Cl", "4e", 0.25, 0.5261, 0.3176], ["Cl", "4f", 0.5066, 0.25, 0.8709], ["Cl", "4f", 0.5139, 0.25, 0.4815]], "relaxed_in": "r²SCAN+rVV10", "starting_structure": "a calculated one from the Alexandria database"}, "ground_state": {"method": "r²SCAN+rVV10", "program": "dft", "energy_above_hull_meV_per_atom": 66, "magnetic_order": "none"}, "notes_on_the_results": {"notes": ["By Löwdin's projections, Cl1's p orbital along the axis of Vzz holds 1.64 electrons, and the two across it 1.96 each on average; Cl2's p orbital along the axis of Vzz holds 1.63 electrons, and the two across it 1.97 each on average; Cl3's p orbital along the axis of Vzz holds 1.65 electrons, and the two across it 1.96 each on average. These counts move charge from anions to cations, so they compare only between sites with like neighbours, and to about 0.03 electron. In our tests such counts followed large changes of a gradient, but not always those of about 10%.", "Where the asymmetry is near 1, Vzz's sign and axis say little."]}, "run_times": {"this_property": ["r²SCAN+rVV10 single point with electric field gradients (20 atoms, 72 k-points): 15 s on 16 vCPUs (Intel Xeon).", "r²SCAN+rVV10 single point (20 atoms, 72 k-points): 19 s on 16 vCPUs (Intel Xeon).", "Together these used 9.1 vCPU-minutes."]}}